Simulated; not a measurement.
{"formula": "MgV3I8", "space_group": "C2/m", "property": "relaxed structure and formation energy", "method": {"name": "r²SCAN+U+rVV10 (U = 1 eV on V)", "program": "our DFT code", "known_error": "On oxides and halides with a U in our tests, it missed measured formation enthalpies by 0.03 eV per atom and volumes by 2% on average. Its competing phases and elements may have used any of our builds. Put on one zero, their energies agreed within 0.13 meV per atom in nine of ten, but about one magnetic run in fifty ended in another state."}, "notes": ["A learned potential took the relaxation's first steps, and DFT finished it. No distortion of lower symmetry was looked for, except any that an order of spins or orbitals brings, so the crystal may be unstable against one.", "The values with spin–orbit coupling rest on a further run, with no atom moved and the spins started along c. All the others leave it out. In our tests on six compounds, our DFT code and VASP differed by 0.01 eV per atom on average in the coupling's effect on the formation energy.", "The hull is built from a list of measured and predicted phases of these elements, in the same method. Most of those were relaxed by a learned potential and then loosely by DFT, which in a few left the potential's cell as it was.", "The energies of the metals with a U, and of O₂, F₂ and Cl₂, each have a shift that is fitted to measured formation enthalpies.", "A label such as V1 counts that element's sites, in the structure's order.", "The formation energy is relative to hcp Mg, V's fitted energy and solid I₂.", "Its gap is called direct or indirect in the zone of the magnetic cell, which is twice as large as the crystal's primitive cell and folds its bands.", "In our tests on five chlorides and bromides, the gap in r²SCAN with a U was up to 1.5 eV too narrow.", "r²SCAN+U+rVV10 can choose the wrong magnetic order, or give one to a crystal that really has none."], "caution": "Some of these results are doubtful; see the notes after them.", "values": {"formation_energy_eV_per_atom": -0.886, "energy_above_hull_meV_per_atom": 0, "band_gap_eV": 2.84, "gap_is_direct": false, "least_direct_gap_eV": 2.86, "density_g_per_cm3": 4.99, "volume_Å3_per_atom": 33.07, "magnetic_order": "antiferromagnetic", "kind_of_order_is_decided_in_this_method": false, "net_moment_μB_per_formula_unit": 0.0, "formation_energy_with_spin_orbit_eV_per_atom": -0.867, "band_gap_with_spin_orbit_eV": 2.81, "dimensions_of_bonding": 2, "is_polar": false, "nearest_neighbours_Å": {"V–I": 2.87, "Mg–I": 2.9}, "neighbours": {"Mg": "6 I at 2.90 Å [MgI₆ octahedron]", "V1": "6 I at 2.87 Å [VI₆ octahedron]", "V2": "6 I at 2.87 Å [VI₆ octahedron]", "I1": "2 V at 2.87 Å and 1 Mg at 2.90 Å", "I2": "3 V at 2.87 Å", "I3": "2 V at 2.87 Å and 1 Mg at 2.90 Å"}, "lowest_mixture_of_other_formulas": [{"formula": "VI2", "space_group": "P-3m1", "share_of_atoms": 0.625, "formation_energy_eV_per_atom": -0.774, "structure_is_from": "the Materials Project"}, {"formula": "Mg2VI6", "space_group": "P-31m", "share_of_atoms": 0.375, "formation_energy_eV_per_atom": -1.074, "structure_is_by_analogy": true}], "energy_above_that_mixture_meV_per_atom": 0}, "structure": {"cell": {"a": 14.176, "b": 8.215, "c": 8.294, "beta": 124.73}, "sites": [["Mg", "2a", 0, 0, 0], ["V", "2b", 0, 0.5, 0], ["V", "4e", 0.25, 0.25, 0], ["I", "4i", 0.2489, 0, 0.2398], ["I", "4i", 0.2538, 0, 0.7624], ["I", "8j", 0.004, 0.2531, 0.7595]], "relaxed_in": "r²SCAN+U+rVV10 (U = 1 eV on V)", "before_relaxation": {"source": "a guess, made by putting other elements into another crystal's structure, and relaxing or resizing it with learned potentials", "space_group": "C2/m", "cell": {"a": 14.33, "b": 8.272, "c": 9.03, "beta": 122.64}, "sites": [["Mg", "2a", 0, 0, 0], ["V", "2b", 0, 0.5, 0], ["V", "4e", 0.25, 0.25, 0], ["I", "4i", 0.2421, 0, 0.2132], ["I", "4i", 0.2624, 0, 0.7915], ["I", "8j", 0.0123, 0.2544, 0.7868]]}}, "notes_on_the_results": {"notes": ["The lowest orders lie so close that the rougher and the final runs rank them differently, so the kind of order isn't decided.", "The crystal's structure is within 0.1 Å of space group R-3m.", "Through its 6 I, Mg shares edges with 6 V. Through its 6 I, each V shares edges with 2 Mg and 4 V.", "The strongest bonds, judged by their lengths, form layers, and the shortest contact between those is I–I at 4.24 Å.", "No other structure of this formula was found to lie lower.", "In its magnetic order, a distortion shifts atoms by up to 0.02 Å, which is averaged out in the structure that is given.", "Occupations of the d shells' natural orbitals, out of 1 for each spin, with U = 1 eV on V: V1, majority 0.99 × 3, 0.20, 0.19 and minority 0.14 × 2, 0.03 × 3; V2, majority 0.99 × 3, 0.20, 0.19 and minority 0.14 × 2, 0.03 × 3."]}, "run_times": {"relaxation_and_ground_state": ["The learned potential PET-OMat, first guess at the structure, which DFT may not use (12 atoms): 10 s on 4 vCPUs (Intel Xeon).", "Our DFT code, r²SCAN+U+rVV10 single point, 7 runs (12 atoms): from 20 s (3×3×3 k-mesh, light settings) to 37 s (24 k-points, spin-polarised) on 4 vCPUs (Intel Xeon), summing to 3.3 min.", "Our DFT code, r²SCAN+U+rVV10 single point, 12 runs (spin-polarised, light settings): from 11 s (12 atoms, 4×4×4 k-mesh) to 35 s (12 atoms, 72 k-points) on 16 vCPUs, summing to 3.6 min.", "Our DFT code, r²SCAN+U+rVV10 relaxation, 9 runs (spin-polarised): from 17 s (12 atoms, 24 k-points, 8 steps) to 2.9 min (48 atoms, 36 k-points, 2 steps) on 16 vCPUs, summing to 8.8 min.", "Our DFT code, r²SCAN+U+rVV10 single point with band energies, 5 runs (24 atoms, spin-polarised): from 48 s (72 k-points, bands at 17 k-points) to 3.5 min (72 k-points, bands at 48 k-points) on 16 vCPUs, summing to 8.7 min.", "Our DFT code, r²SCAN+U+rVV10+SOC single point with band energies (24 atoms, 15 k-points, bands at 10 k-points): 58 s on 16 vCPUs (AMD EPYC).", "Together these used 6.1 vCPU-hours."]}}